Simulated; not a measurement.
{"step": "CH3N(C)CH2CNCH2* + O* → CH3N(C)CH2CNCH* + OH*", "face": "Ni(111)", "about": "Part of a network of reactions for the thermal atomic layer deposition of Ni on itself. The slab was cut from the crystal at rev-vdW-DF2's lattice (a = 3.497 Å), and is 6.1 Å thick, with its lowest 50% of atoms held. It's a magnet in rev-vdW-DF2, with up to 0.7 μB on an atom, and the learned potentials that proposed its structures take no spin. In rev-vdW-DF2's tests of this slab with Cl, CO and an adatom, a finer k-mesh than the energies' moved an energy of adsorption by up to 0.01 eV (0.8%), a wider cell (where the site was the same) by 0.007 eV (0.4%), and more held layers by 0.01 eV (0.6%), where the percentages are of those energies' mean size. r²SCAN+rVV10 makes the clean slab a stronger magnet than rev-vdW-DF2 does (0.81 μB an atom against 0.65), and can stand apart on it: counted from CH₄ and H₂, it puts a C atom 0.48 eV higher, against at most 0.13 on the pure metals without spin.", "method": "Plane-wave PAW DFT in our DFT code. rev-vdW-DF2 made the structures and vibrations, from starts that learned potentials proposed, and r²SCAN+rVV10, optB88-vdW and RPBE are single points on those structures. optB88-vdW is close kin to rev-vdW-DF2, so their agreement shows little, and RPBE has no dispersion, so it binds large fragments too weakly. A star marks what is adsorbed. Each fragment is alone in its cell on a clean face, where a film that grows is crowded and rough. Energies are electronic, with no zero-point energy unless they say so. The slab is Ni64, with its lowest 32 atoms held, in a cell of 0.85 nm² by 22.5 Å, with a dipole correction. Its k-mesh is 2×2 shifted for structures and 3×3 shifted for energies, which are extrapolated from a Gaussian smearing of 0.2 eV. Each energy had a search for lower electronic states. rev-vdW-DF2's also tested for a magnet, and the other methods have spin only where it found one. Wavenumbers are with the slab held still, so by the reduced mass the stretch of a bond to one of its atoms is too low, by up to about half where that atom is much the lighter. Reactants and products are each at their lowest found, and apart, from runs that aren't among those timed here. Atoms count as bonded within 1.22 times the sum of their covalent radii plus 0.1 Å, and hollows of different stacking aren't told apart.", "search": "The learned potential PET-MAD began 18 scans and 40 guesses with the bonds half made, and refined the lowest, which it also tried at 24 other places. Another learned potential climbed from 32 copies of the lowest tops. DFT tried 4 of the lowest paths, and a lower one may exist. Moves between sites and conformers are taken to be faster than the step. One calculator jumped between all these structures, which is the likely cause of any warning on its trajectory's energy.", "known_errors": ["Against 15 barriers of small molecules on Ru, Rh, Ir and NiAl, derived from measurements (three are those of functionals that match molecular beams, one of them RPBE), the mean absolute error was 0.41 eV (46% of the mean size) in rev-vdW-DF2, 0.50 (55%) in r²SCAN+rVV10, 0.35 (39%) in optB88-vdW and 0.16 (18%) in RPBE. On average rev-vdW-DF2 put the 7 from the gas 0.56 eV (77%) too low, the 5 splittings on the surface 0.29 eV (31%) too low and the 3 recombinations 0.28 eV (22%) too high. In rev-vdW-DF2, 29 differences between them of over 0.2 eV (0.87 on average) were 58% off, and 86% had the right sign. So rev-vdW-DF2 missed our pass mark (0.2 eV and 25%, with differences under 50% off and 85% right in sign). RPBE met it. Trends between faces are barely tested. No measured case had a halogen, a precursor or a large ligand, or was on Mo or a silicide.", "A random 162 steps were searched again on PET-MAD alone, about three times as hard and from another seed. In rev-vdW-DF2 its top was over 0.1 eV lower (about 14% of a typical barrier) in 24, and that much higher in 11. Only 10 of the lower ones were converged saddles that lead to the products, and those were at most 0.5 eV lower.", "As a test of the program alone, VASP made r²SCAN+rVV10 single points on the same structures for 1099 steps of smaller fragments without spin. Its barriers differed from our DFT code's by a mean 0.004 eV (0.6% of their mean size), and by at most 0.03."], "outcome": "The top is a saddle that was converged on DFT's forces, with a negative curvature along its mode. DFT relaxations from its two sides gave the structures before and after it. Those could stop at 0.05 eV/Å, so either may be a shelf and no true minimum.", "top_above_the_reactants_eV": {"rev-vdW-DF2": 1.42, "r²SCAN+rVV10": 1.2, "optB88-vdW": 1.48, "RPBE": 1.43, "range": "0.28 eV, 20% of their mean size (0.28 eV without RPBE)"}, "reaction_energy_eV": {"rev-vdW-DF2": 0.16, "r²SCAN+rVV10": -0.12, "optB88-vdW": 0.18, "RPBE": 0.16, "range": "0.30 eV, 194% of their mean size (0.30 eV without RPBE)", "signs": "differ"}, "rates": {"about": "By transition-state theory, at kT/h over the highest in free energy of the top and the two sides, with no tunnelling, diffusion or count of equivalent paths. Where two fragments meet, a constant is per site, and is to be multiplied by both coverages. The adsorbate's atoms vibrate harmonically on a rigid slab, with imaginary modes and those under 50 cm⁻¹ raised to that, which understates the entropy of what is loosely bound.", "°C": [200, 300, 400], "forward": {"rev-vdW-DF2_zero_point_change_to_the_top_eV": -0.17, "rev-vdW-DF2_prefactor_over_the_top_at_300_°C_per_s": "1.0e+13", "log10_rate_constant_per_s": {"rev-vdW-DF2": [-0.3, 2.1, 3.8], "r²SCAN+rVV10": [2.0, 4.0, 5.4], "optB88-vdW": [-1.0, 1.5, 3.3], "RPBE": [-0.4, 2.0, 3.7], "range": [3.0, 2.5, 2.1], "range_without_RPBE": [3.0, 2.5, 2.1]}}, "backward": {"rev-vdW-DF2_zero_point_change_to_the_top_eV": -0.12, "rev-vdW-DF2_prefactor_over_the_top_at_300_°C_per_s": "2.9e+12", "log10_rate_constant_per_s": {"rev-vdW-DF2": [0.3, 2.4, 3.9], "r²SCAN+rVV10": [-0.3, 1.9, 3.5], "optB88-vdW": [-0.1, 2.1, 3.6], "RPBE": [0.3, 2.4, 3.9], "range": [0.6, 0.5, 0.4], "range_without_RPBE": [0.6, 0.5, 0.4]}}}, "in_rev-vdW-DF2": {"apart": {"CH3N(C)CH2CNCH2*": "C to 3 Ni; C to 2 Ni; N to 2 Ni; C to 1 Ni", "O*": "O to 3 Ni", "CH3N(C)CH2CNCH*": "C to 3 Ni (×2); C to 2 Ni; N to 1 Ni", "OH*": "O to 3 Ni"}, "along_the_path": {"before": {"eV_against_the_top_on_the_structures_mesh": -1.04, "parting_C12–H14_Å": 1.1, "forming_H14–O15_Å": 2.4, "bonded": "C to 3 Ni; C to 2 Ni; N to 1 Ni; C to 1 Ni; O to 3 Ni"}, "top": {"eV_against_the_top_on_the_structures_mesh": 0.0, "parting_C12–H14_Å": 1.42, "forming_H14–O15_Å": 1.3, "bonded": "C to 3 Ni (×2); C to 2 Ni; N to 1 Ni; H to 1 Ni; O to 3 Ni"}, "after": {"eV_against_the_top_on_the_structures_mesh": -0.86, "parting_C12–H14_Å": 2.67, "forming_H14–O15_Å": 0.98, "bonded": "C to 3 Ni; C to 2 Ni (×2); O to 2 Ni"}}, "at_the_top": {"bonds_to_the_slab_Å": {"C1–Ni(s)": [1.85, 1.86, 1.88], "C10–Ni(s)": [1.98, 2.07], "N11–Ni(s)": [2.13], "C12–Ni(s)": [2.04, 2.06, 2.33], "H14–Ni(s)": [1.76], "O15–Ni(s)": [1.87, 1.88, 2.12]}, "own_bonds_Å": {"C1–N2": 1.34, "N2–C3": 1.46, "N2–C7": 1.48, "C7–C10": 1.54, "C10–N11": 1.36, "N11–C12": 1.37}, "bader_charge_e": -1.49, "bader_charges_e": {"C1": 0.11, "N2": -1.08, "C3": 0.34, "C7": 0.33, "C10": 0.22, "N11": -1.08, "C12": 0.04, "O15": -0.94}, "work_function_eV": {"clean": 5.33, "with_it": 4.22}, "d_band_centre_of_the_bonded_atoms_when_clean_eV": -1.46, "moment_of_the_cell_μB": {"clean": 41.45, "with_it": 39.02}, "largest_move_of_a_slab_atom_Å": 0.15, "wavenumbers_cm-1": "1558i 62 109 140 158 176 224 232 257 297 321 357 372 407 409 433 446 483 560 653 694 850 881 979 1045 1055 1073 1092 1149 1189 1204 1238 1257 1366 1383 1398 1425 1427 1479 2809 2866 2910 2967 2991 3045", "structure_Å": "C1 0.00 0.00 1.23; N2 0.21 0.34 2.51; C3 0.48 -0.65 3.54; H4 0.01 -1.60 3.25; H5 0.06 -0.31 4.50; H6 1.57 -0.80 3.65; C7 0.69 1.72 2.73; H8 1.80 1.70 2.74; H9 0.33 2.07 3.72; C10 0.23 2.70 1.64; N11 -0.73 3.54 2.09; C12 -1.06 4.78 1.59; H13 -1.94 5.21 2.11; H14 -0.29 5.97 1.71; O15 -0.06 7.20 1.35; Ni(s) -0.05 1.41 0.03; Ni(s) 1.19 -0.82 0.04; Ni(s) -1.26 -0.80 0.12; Ni(s) 1.26 3.40 0.11; Ni(s) -1.38 3.45 0.06; Ni(s) -2.57 5.60 0.02; Ni(s) -0.02 5.55 0.02; Ni(s) -1.31 7.78 0.09; Ni(s) 1.23 7.75 0.10"}}, "run_times": ["a search for a fragment's poses with the learned potential PET-MAD (78 atoms): 902 s on 16 vCPUs (Intel Xeon).", "a search for a step's saddles with the learned potential PET-MAD (79 atoms): 2,090 s on 16 vCPUs (AMD EPYC).", "rev-vdW-DF2 search for a saddle and its ends in our DFT code, with the learned potential PET-MAD choosing the steps, 2 runs (79 atoms): 1,027 to 3,083 s each on 16 vCPUs (Intel Xeon).", "rev-vdW-DF2 relaxation of a slab in our DFT code (64 atoms): 78 s on 16 vCPUs (AMD EPYC).", "rev-vdW-DF2 single point on a slab in our DFT code, with a search for lower electronic states, 3 runs (64 to 79 atoms): 145 to 216 s each on 16 vCPUs (AMD EPYC, Intel Xeon).", "r²SCAN+rVV10 single point on a slab in our DFT code, with a search for lower electronic states, 2 runs (64 to 79 atoms): 550 to 643 s each on 16 vCPUs (AMD EPYC, Intel Xeon).", "optB88-vdW single point on a slab in our DFT code, with a search for lower electronic states, 2 runs (64 to 79 atoms): 158 to 191 s each on 16 vCPUs (AMD EPYC).", "RPBE single point on a slab in our DFT code, with a search for lower electronic states, 2 runs (64 to 79 atoms): 184 to 316 s each on 16 vCPUs (AMD EPYC, Intel Xeon).", "searches for saddles and their ends with a learned potential, and not DFT (79 atoms): 19 s on one shared H100.", "rev-vdW-DF2 force constants of an adsorbate by finite differences in our DFT code, 3 runs (79 atoms): 723 to 1,925 s each on 16 vCPUs (AMD EPYC, Intel Xeon)."]}